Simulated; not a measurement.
{"property": "binding energies and charge levels of a defect pair", "host": "silicon", "formula": "Si", "space_group": "Fd-3m", "defect": "Sb on a site of Si next to an interstitial F", "symbol": "Sb_Si–F_i", "method": "The defects' values and the gaps are calculated by DFT, and not measured. The main ones are the hybrid HSE06's, with r²SCAN's beside them where those were obtained. The program is the DFT code, a plane-wave PAW code, at 420 eV, with one mean-value k-point in each supercell. In every functional the cell is held at r²SCAN's lattice, and the host's sites and the distances between them are r²SCAN's. At each charge r²SCAN relaxed many starts in the small cell (sites, bonds made or broken, spins and random moves), and the best of those in the main cell. HSE06 then relaxed the best few at the charges that might be stable, with further starts where a carrier might settle on one atom. In the main cell the lowest states' energies add r²SCAN's change from that k-point to a 2×2×2 mesh. Charged cells have Kumagai and Oba's correction (Phys. Rev. B 89, 195205), by our own code, with the static permittivity. Band edges are the perfect crystal's in the same functional, a hybrid's from a coarse mesh plus r²SCAN's change to a fine one, and they aren't shifted to the measured gap. As a check of the size, r²SCAN's lowest structures were relaxed again in the large cell. There is no spin–orbit coupling, dispersion term or vibrational energy. Each run's spin is collinear and fixed. Open shells with no net spin were tried only on dangling bonds in a covalent crystal, or where some moments had turned over by themselves. Holes on separate anions were mostly tried only with parallel spins, so their net spin is undecided.", "known_error": "Against 60 measured levels of pairs, most of them in Si and none a deep one in an oxide, this method's HSE06 missed by 0.09 eV on average and by at most 0.42, so close levels or spins may be in the wrong order, and 14 of the 60 came out metastable or at or beyond a band's edge. Against 18 measured binding energies HSE06 missed by 0.21 eV on average and by at most 0.74, nearly always binding too strongly. Other functionals' values weren't checked against measurements. Levels in wide-gap oxides and nitrides are probably less sure, since they move with the share of exact exchange. The large cell moved about 95% of r²SCAN's levels and bindings by 0.09 eV or less, though it tends to move a layered host's further. Searching 61 defects again, with three times the random moves, found a lower state in HSE06 for 5 of them, by 0.2 to 0.5 eV, and at 7 of 183 stable charges.", "definitions": "The two parts are nearest neighbours of their kinds of site, and an interstitial lies beside its partner or on an atom beside it. A binding energy is the separate parts' energy less the pair's, so it's positive where they attract. At a fixed charge the parts share it in the cheapest way that their counted states allow, which may leave a hole (h⁺) or an electron (e⁻) to the crystal. At a given Fermi level each has its own stable charge, and electrons come and go at that level. A neutral defect is the lowest of its neutral state and its charged ones with their carriers given to the crystal, at the band's edge or self-trapped. Each charge has the lowest sites, shape and spin that were found for it, so a level may join states on unlike sites. Levels are thermodynamic. Stable charges, structures and unlabelled values are HSE06's. A level at or just beyond an edge is of a localised state, and may lie inside the real gap, above all where HSE06's is too narrow. Another functional's values are for the same charges, from its own valence band, and may lie outside its own gap. They're left out where no such state was obtained in it, or its lowest isn't counted. A state isn't counted if a carrier has over 30% of its weight spread on the far half of the atoms, so shallow, hydrogen-like levels are missing, and such a donor or acceptor shows as charged across the gap. Nor is one in which the host breaks down at an extreme charge, by joining its anions with more holes than the parts bring or by further atoms leaving their sites, though most that have a milder charge's shape do count, as do most pairs with v_O at +2. Such states weren't searched in full. A state's energy is its cell's less the perfect cell's, with its electrons exchanged at the valence band's top and no reservoir for its atoms. Its nearest atoms are in Å from its middle. An atom's moment is the spin in its share of the cell, which can be a neighbour's dangling bond's. A small v is a vacancy.", "notes_with_values_in_HSE06_unless_they_name_another_method": [], "band_gap_eV": {"HSE06": 1.14, "r2SCAN": 0.77}, "binding_energies": {"at_fixed_charge": [{"reaction": "Sb_Si(+1) + F_i(+1) → Sb_Si–F_i(+2)", "binding_eV": {"HSE06": -0.46, "r2SCAN": -0.45, "r2SCAN_in_the_large_cell": -0.44}}, {"reaction": "Sb_Si(+1) + F_i(-1) → Sb_Si–F_i(0)", "binding_eV": {"HSE06": 0.75, "r2SCAN": 0.74, "r2SCAN_in_the_large_cell": 0.75}}], "by_fermi_level_in_HSE06": [{"fermi_level": "the valence band's top", "reaction": "Sb_Si(+1) + F_i(+1) → Sb_Si–F_i(+2)", "binding_eV": {"HSE06": -0.46}}, {"fermi_level": "mid-gap", "reaction": "Sb_Si(+1) + F_i(+1) + 2 e⁻ → Sb_Si–F_i(0)", "binding_eV": {"HSE06": 0.28}}, {"fermi_level": "the conduction band's bottom", "reaction": "Sb_Si(+1) + F_i(-1) → Sb_Si–F_i(0)", "binding_eV": {"HSE06": 0.75}}], "between_neutral_defects_in_HSE06": {"binding_eV": {"HSE06": 1.43}, "with_their_carriers_in_the_crystal": ["Sb_Si(+1)", "F_i(+1)"]}}, "stable_charges_in_HSE06": [2, 0], "charge_transition_levels": [{"transition": "(+2/0)", "above_valence_band_eV": {"HSE06": 0.2, "r2SCAN": -0.05, "r2SCAN_in_the_large_cell": -0.03}, "below_conduction_band_in_HSE06_eV": 0.94}], "levels_of_metastable_charges_between": [{"transition": "(+2/+1)", "above_valence_band_eV": {"HSE06": 0.79, "r2SCAN": 0.49}, "below_conduction_band_in_HSE06_eV": 0.35}], "parts_alone": {"Sb_Si": {"stable_charges_in_HSE06": [1], "charge_transition_levels": []}, "F_i": {"stable_charges_in_HSE06": [1, -1], "charge_transition_levels": [{"transition": "(+1/-1)", "above_valence_band_eV": {"HSE06": 0.8, "r2SCAN": 0.55, "r2SCAN_in_the_large_cell": 0.56}, "below_conduction_band_in_HSE06_eV": 0.34}]}}, "states": [{"method": "HSE06, with r²SCAN's change to the finer mesh in its energy", "charge": 2, "stable_for_fermi_levels_eV": [0.0, 0.2], "net_spin_μB": 0, "structure": "One F lies between the sites, with 2 Si at 1.73 to 1.77 Å. One Sb lies on a 4-fold site of Si, with 4 Si at 2.54 to 2.57 Å and 1 F at 3.15 Å. Those two atoms are 3.15 Å apart. Of the host's other atoms, these have drawn apart: Si–Si from 2.36 to 3.49 Å.", "energy_eV": {"HSE06": -6659.483}, "of_which_Kumagai_Oba_correction_eV": 0.558, "nearest_atoms": ["F -1.07 1.10 -0.36", "Sb 1.07 -1.10 0.36", "Si -0.16 0.14 -1.48", "Si -2.10 2.08 0.69", "Si 2.51 -2.53 -1.16", "Si 2.44 0.51 1.82", "Si -0.53 -2.46 1.83", "Si -3.23 3.21 -1.00", "Si -0.41 3.21 1.82", "Si 1.10 1.78 -2.52", "Si -3.23 0.38 1.82", "Si -1.81 -1.11 -2.51"]}, {"method": "HSE06, with r²SCAN's change to the finer mesh in its energy", "charge": 1, "stable_for_fermi_levels_eV": null, "net_spin_μB": 1, "structure": "One F lies between the sites, with 2 Si at 1.71 to 1.89 Å. One Sb lies on a 4-fold site of Si, with 4 Si at 2.53 to 2.56 Å and 1 F at 3.03 Å. Those two atoms are 3.03 Å apart. Of the host's other atoms, these have drawn apart: Si–Si from 2.36 to 3.58 Å. Its largest moments, in μB, are 0.27 on Si.", "energy_eV": {"HSE06": -6658.691}, "of_which_Kumagai_Oba_correction_eV": 0.181}, {"method": "HSE06, with r²SCAN's change to the finer mesh in its energy", "charge": 0, "stable_for_fermi_levels_eV": [0.2, 1.14], "net_spin_μB": 0, "structure": "One F lies between the sites, with 1 Si at 1.75 Å. One Sb lies on a 4-fold site of Si, with 4 Si at 2.56 to 2.71 Å. Those two atoms are 4.46 Å apart.", "energy_eV": {"HSE06": -6659.086}, "of_which_Kumagai_Oba_correction_eV": 0, "nearest_atoms": ["F -1.29 -1.29 1.29", "Sb 1.29 1.29 -1.29", "Si -0.28 -0.28 0.28", "Si 0.03 -2.76 2.76", "Si -2.76 -2.76 -0.03", "Si -2.76 0.03 2.76", "Si -0.07 2.82 -2.82", "Si 2.82 2.82 0.07", "Si 2.82 -0.07 -2.82", "Si 1.45 -1.41 1.41", "Si -1.41 1.45 1.41", "Si -1.41 -1.41 -1.45", "Si -1.36 -1.36 4.10", "Si -1.36 -4.10 1.36", "Si -4.10 -1.36 1.36"], "next_state_found": {"method": "HSE06", "higher_by_eV": {"HSE06": 0.31}, "net_spin_μB": 0, "structure": "One F lies between the sites, with 9 Si at 2.33 to 2.89 Å and 1 Sb at 2.44 Å. One Sb lies on a 4-fold site of Si, with 1 F at 2.44 Å and 4 Si at 2.55 to 2.57 Å. Those two atoms are 2.44 Å apart."}}], "search": {"charges_tried": [-2, -1, 0, 1, 2, 3, 4], "r2SCAN_relaxations_in_the_small_cell": 408, "r2SCAN_relaxations_in_the_main_cell": 26, "HSE06_relaxations": 5}, "host_crystal": {"lattice": "relaxed in r²SCAN", "primitive_cell_Å": ["0.0000 2.7221 -2.7221", "-2.7221 -2.7221 0.0000", "0.0000 2.7221 2.7221"], "atoms_Å": ["Si -2.0415 0.6805 -2.0416", "Si -0.6805 2.0416 2.0416"], "static_permittivity_in_r2SCAN_xx_yy_zz": [11.7, 11.7, 11.7], "supercells": {"small": {"atoms": 64, "nearest_image_Å": 10.9}, "main": {"atoms": 216, "nearest_image_Å": 16.3, "matrix": [[-3, -6, -3], [-3, 0, 3], [-3, 0, -3]], "k_point": [0.23, -0.23, -0.25]}, "large": {"atoms": 512, "nearest_image_Å": 21.8}}}, "run_times": ["search of many r²SCAN relaxations, four at a time, in the small cell, 11 runs (64 to 65 atoms): 256 to 1,154 s each on 16 vCPUs (AMD EPYC).", "r²SCAN relaxation, in the main cell, 27 runs: 70 to 583 s each on 8 vCPUs (AMD EPYC).", "HSE06 band edges, in the primitive cell (2 atoms): 7 s on 32 vCPUs (AMD EPYC).", "r²SCAN band edges, in the primitive cell, 2 runs (2 atoms): 6 to 14 s each on 32 vCPUs (AMD EPYC).", "HSE06 relaxation, in the main cell, 6 runs: 7 to 24 s each on one H100.", "r²SCAN single point, in the main cell on 2×2×2 k-points, 11 runs: 87 to 301 s each on 16 vCPUs (AMD EPYC).", "r²SCAN single point, in the main cell, 3 runs: 58 to 149 s each on 8 vCPUs (AMD EPYC).", "r²SCAN relaxation, in the large cell: 113 s on 32 vCPUs (AMD EPYC).", "r²SCAN relaxation, in the large cell, 2 runs: 9 to 10 s each on one H100."]}